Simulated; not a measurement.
{"formula": "Ba3Sr3Ag2Zn", "space_group": "Amm2", "property": "magnetic moments under pressure", "method": {"name": "r²SCAN, from cells of slightly less and more volume with the shape and atoms relaxed, at 0 K", "program": "dft", "known_error": "In our tests of r²SCAN on three strongly magnetic metals, the net moment's fall with pressure was within 12% of the measured one in two of them, but three times too small in YFe₂, and in 29 crystals whose d ln m/d ln V was 1 or more, another meta-GGA found no magnetic order in half, and typically differed by a factor of two in the rest."}, "notes": ["The remaining notes are on the crystal's structure and ground state.", "r²SCAN can give a metal moments that are too large, or that the real one lacks, and can choose the wrong order."], "caution": "Some of these results are doubtful; see the notes after them.", "structure": {"cell": {"a": 5.244, "b": 15.814, "c": 8.738}, "sites": [["Ba", "2a", 0, 0, 0], ["Ba", "4d", 0, 0.1298, 0.3828], ["Sr", "2b", 0.5, 0, 0.6603], ["Sr", "4e", 0.5, 0.2019, 0.0331], ["Ag", "4d", 0, 0.167, 0.761], ["Zn", "2b", 0.5, 0, 0.2546]], "relaxed_in": "r²SCAN", "starting_structure": "a calculated one from the Alexandria database"}, "values": {"log_moment_slope_with_log_volume": 1.16, "hydrostatic_bulk_modulus_GPa": 15.8}, "ground_state": {"method": "r²SCAN", "program": "dft", "energy_above_hull_meV_per_atom": 91, "magnetic_order": "antiferromagnetic"}, "notes_on_the_results": {"notes": ["With 2% less and more volume (steps of 0.02 in ln V), and the shape and atoms relaxed, in the same magnetic order, the pressure changes by +0.33 and −0.30 GPa, which is a bulk modulus of 15.8 GPa. Each 1% of volume changes a by 0.30%, b by 0.55% and c by 0.15%.", "The integral of the spin density's size, which is 0.31 μB per atom, changes by −2.56% when squeezed and by +2.08% when stretched, so d ln m/d ln V is 1.16.", "In this method a strain lowers the structure's energy, so it is mechanically unstable, and these results are for it with its symmetry kept.", "The remaining notes are on the crystal's structure and ground state.", "The crystal's relaxation began in space group P-62m with 9 atoms in the primitive cell, and didn't keep that symmetry."]}, "run_times": {"this_property": ["r²SCAN relaxation in a fixed cell, 8 runs (18 atoms, 120 k-points, spin-polarised): from 94 s (2 steps) to 5.6 min (3 steps) on 16 vCPUs, summing to 27 min."]}}